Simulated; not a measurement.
{"formula": "SrCaLaSbO6", "space_group": "Pc", "property": "phonon spectrum", "method": {"name": "harmonic phonons by finite displacements in r²SCAN", "program": "The DFT code for the forces and phonopy 4.13 for the interpolation, with our own scripts for the force constants and sums", "known_error": "In our tests of r²SCAN on insulators without moments, the highest optical frequency at Γ, without any longitudinal shift, was typically 1.3% from the measured one (91 crystals) and the entropy at 298 K 1.2% (62), with nine in ten within about 6 and 4%, but one soft polar mode was 30% too low."}, "notes": ["The force constants are from frozen waves at 8 distinct wavevectors, on a superlattice that is at least 11 Å across.", "The LO–TO splitting is from Born charges and ε∞ found by perturbation theory with r²SCAN.", "The optical frequencies at Γ are without the shift of the longitudinal modes.", "The sums over the modes are given whether or not the crystal survives to each temperature, and leave out anharmonicity and thermal expansion.", "An instability between the calculated wavevectors could be missed, as could a weak one to a uniform strain.", "The Debye temperature is that of a Debye spectrum with the same mean frequency, and can lie far from the usual one, which rests on the sound waves.", "The dispersion's lines are in the reciprocal axes of the conventional cell, and run from Γ up to the wave that doubles the primitive cell. A point with * is interpolated, which is least sure for the lowest branches, and can make a real mode imaginary. At ζ = 0 the longitudinal modes have their shift for that direction.", "Wavevectors q are in the reciprocal axes of the conventional cell.", "The values leave out spin–orbit coupling.", "The remaining notes are on the crystal's structure and ground state.", "The gap in r²SCAN is typically 20 to 30% too narrow, by our tests."], "values": {"has_imaginary_modes": false, "highest_frequency_cm-1": 688, "optical_frequencies_at_gamma_cm-1": [85, 100, 104, 107, 114, 118, 125, 128, 135, 143, 149, 151, 158, 159, 166, 171, 188, 208, 215, 232, 241, 250, 262, 264, 268, 270, 275, 282, 290, 292, 298, 322, 341, 345, 351, 361, 369, 374, 396, 404, 410, 412, 424, 450, 485, 521, 534, 537, 577, 580, 584, 588, 605, 606, 625, 682, 684], "highest_longitudinal_frequency_at_gamma_cm-1": 688, "frequencies_at_zone_boundary_cm-1": {"q = (0, 0, 1/2)": [62, 62, 67, 67, 92, 92, 109, 109, 118, 118, 133, 133, 144, 144, 156, 156, 177, 177, 189, 189, 208, 208, 237, 237, 256, 256, 260, 260, 280, 280, 288, 288, 302, 302, 329, 329, 352, 352, 369, 369, 400, 400, 411, 411, 438, 438, 473, 473, 531, 531, 547, 547, 580, 580, 604, 604, 657, 657, 686, 686], "q = (0, 1/2, 1/2)": [72, 72, 81, 81, 88, 88, 98, 98, 117, 117, 125, 125, 162, 162, 169, 169, 178, 178, 187, 187, 200, 200, 236, 236, 265, 265, 267, 267, 274, 274, 285, 285, 302, 302, 330, 330, 360, 360, 374, 374, 384, 384, 401, 401, 445, 445, 477, 477, 530, 530, 545, 545, 580, 580, 599, 599, 669, 669, 687, 687], "q = (1/2, 1/2, 1/2)": [74, 74, 83, 83, 90, 90, 105, 105, 114, 114, 136, 136, 139, 139, 152, 152, 167, 167, 179, 179, 206, 206, 234, 234, 245, 245, 263, 263, 268, 268, 299, 299, 309, 309, 332, 332, 356, 356, 380, 380, 390, 390, 397, 397, 447, 447, 492, 492, 539, 539, 579, 579, 591, 591, 601, 601, 627, 627, 682, 682], "q = (1/2, 0, 0)": [77, 80, 83, 84, 90, 91, 98, 103, 109, 112, 117, 128, 151, 153, 159, 161, 175, 184, 187, 188, 190, 210, 229, 242, 248, 250, 258, 266, 280, 284, 290, 290, 296, 303, 313, 316, 362, 369, 372, 372, 378, 379, 396, 406, 456, 458, 476, 489, 526, 537, 540, 544, 583, 583, 591, 594, 666, 672, 688, 688], "q = (1/2, 1/2, 0)": [77, 81, 82, 84, 91, 95, 97, 104, 113, 113, 120, 120, 156, 157, 159, 162, 169, 170, 175, 178, 196, 205, 234, 242, 247, 248, 257, 259, 269, 275, 298, 303, 311, 319, 325, 328, 349, 357, 375, 377, 388, 390, 396, 396, 449, 455, 480, 491, 538, 543, 567, 573, 581, 584, 602, 602, 639, 642, 683, 684], "q = (0, 1/2, 0)": [79, 79, 85, 88, 94, 97, 104, 105, 109, 109, 120, 127, 137, 140, 170, 174, 176, 177, 179, 185, 206, 209, 234, 241, 260, 262, 266, 268, 269, 272, 280, 287, 307, 314, 329, 329, 348, 364, 371, 375, 391, 396, 397, 401, 437, 447, 474, 481, 539, 541, 544, 546, 585, 590, 595, 596, 659, 667, 684, 685], "q = (1/2, 0, 1/2)": [81, 81, 83, 83, 93, 93, 102, 102, 110, 110, 131, 131, 141, 141, 162, 162, 168, 168, 185, 185, 204, 204, 237, 237, 244, 244, 274, 274, 278, 278, 290, 290, 294, 294, 320, 320, 366, 366, 369, 369, 382, 382, 399, 399, 455, 455, 488, 488, 534, 534, 549, 549, 583, 583, 590, 590, 665, 665, 686, 686]}, "dispersion_cm-1": {"(ζ, 0, 0)": {"ζ = 0": [0, 0, 0, 85, 100, 104, 111, 114, 120, 125, 135, 135, 143, 149, 152, 157, 166, 171, 184, 190, 208, 215, 232, 241, 251, 264, 266, 270, 275, 282, 285, 292, 293, 298, 322, 343, 345, 356, 361, 374, 396, 404, 410, 411, 424, 450, 476, 485, 522, 534, 537, 578, 580, 584, 601, 605, 625, 676, 682, 686], "ζ = 1/4*": [52, 60, 79, 87, 90, 94, 100, 108, 116, 121, 124, 140, 147, 153, 159, 161, 165, 171, 177, 181, 200, 209, 236, 248, 250, 257, 259, 272, 280, 284, 286, 293, 295, 300, 318, 328, 353, 357, 363, 372, 393, 394, 398, 409, 440, 456, 478, 487, 529, 533, 537, 557, 580, 582, 592, 598, 656, 671, 685, 687], "ζ = 1/2": [77, 80, 83, 84, 90, 91, 98, 103, 109, 112, 117, 128, 151, 153, 159, 161, 175, 184, 187, 188, 190, 210, 229, 242, 248, 250, 258, 266, 280, 284, 290, 290, 296, 303, 313, 316, 362, 369, 372, 372, 378, 379, 396, 406, 456, 458, 476, 489, 526, 537, 540, 544, 583, 583, 591, 594, 666, 672, 688, 688]}, "(0, ζ, 0)": {"ζ = 0": [0, 0, 0, 86, 100, 104, 107, 116, 118, 125, 128, 135, 143, 151, 151, 159, 161, 171, 188, 189, 208, 215, 238, 243, 250, 261, 265, 268, 273, 275, 287, 290, 298, 298, 322, 341, 351, 361, 369, 374, 392, 404, 409, 410, 424, 448, 463, 487, 521, 534, 538, 577, 583, 588, 602, 606, 625, 678, 683, 684], "ζ = 1/4*": [46, 50, 73, 89, 97, 101, 108, 111, 114, 121, 123, 133, 138, 144, 159, 163, 170, 172, 183, 184, 204, 213, 239, 247, 249, 259, 265, 270, 274, 275, 286, 293, 297, 311, 323, 332, 351, 363, 368, 379, 389, 396, 405, 408, 427, 451, 468, 484, 528, 537, 542, 561, 585, 589, 596, 602, 642, 675, 683, 685], "ζ = 1/2": [79, 79, 85, 88, 94, 97, 104, 105, 109, 109, 120, 127, 137, 140, 170, 174, 176, 177, 179, 185, 206, 209, 234, 241, 260, 262, 266, 268, 269, 272, 280, 287, 307, 314, 329, 329, 348, 364, 371, 375, 391, 396, 397, 401, 437, 447, 474, 481, 539, 541, 544, 546, 585, 590, 595, 596, 659, 667, 684, 685]}, "(0, 0, ζ)": {"ζ = 0": [0, 0, 0, 85, 100, 104, 112, 114, 118, 125, 135, 135, 143, 149, 157, 158, 166, 171, 180, 189, 208, 215, 232, 241, 253, 262, 264, 270, 275, 282, 290, 291, 292, 301, 322, 342, 345, 355, 368, 374, 396, 404, 410, 411, 424, 450, 463, 485, 522, 535, 537, 580, 580, 584, 604, 605, 625, 670, 682, 688], "ζ = 1/4*": [33, 36, 60, 82, 91, 96, 109, 111, 114, 128, 132, 139, 141, 148, 157, 158, 169, 182, 182, 188, 206, 212, 229, 248, 251, 260, 260, 266, 272, 286, 289, 290, 295, 302, 324, 336, 347, 355, 368, 372, 397, 403, 411, 411, 428, 447, 465, 482, 525, 536, 537, 567, 580, 581, 604, 604, 639, 667, 683, 687], "ζ = 1/2": [62, 62, 67, 67, 92, 92, 109, 109, 118, 118, 133, 133, 144, 144, 156, 156, 177, 177, 189, 189, 208, 208, 237, 237, 256, 256, 260, 260, 280, 280, 288, 288, 302, 302, 329, 329, 352, 352, 369, 369, 400, 400, 411, 411, 438, 438, 473, 473, 531, 531, 547, 547, 580, 580, 604, 604, 657, 657, 686, 686]}}, "density_of_states": {"bin_width_cm-1": 40, "percent_of_modes": [0, 3, 13, 8, 9, 5, 10, 8, 5, 9, 3, 4, 2, 6, 6, 1, 3, 3]}, "mean_frequency_cm-1": 316, "mean_frequency_by_element_cm-1": {"Sr": 135, "Ca": 262, "La": 127, "Sb": 244, "O": 398}, "debye_temperature_of_the_mean_frequency_K": 605, "widest_gap_cm-1": 29, "branch_groups": [{"branches": 22, "range_cm-1": [0, 215], "kinetic_energy_percent": {"O": 29, "Sr": 25, "La": 25, "Sb": 17}}, {"branches": 22, "range_cm-1": [228, 412], "kinetic_energy_percent": {"O": 66, "Ca": 22}}, {"branches": 4, "range_cm-1": [424, 492], "kinetic_energy_percent": {"O": 92}}, {"branches": 8, "range_cm-1": [521, 606], "kinetic_energy_percent": {"O": 95}}, {"branches": 4, "range_cm-1": [625, 688], "kinetic_energy_percent": {"O": 94}}], "zero_point_energy_meV_per_atom": 58.7, "vibrational_free_energy_meV_per_atom": {"50 K": 58, "100 K": 57, "200 K": 46, "298 K": 27, "600 K": -68, "1000 K": -251}, "vibrational_entropy_J_per_K_mol_atoms": {"50 K": 1.6, "100 K": 5.8, "200 K": 14.7, "298 K": 22.0, "600 K": 37.4, "1000 K": 49.7}, "isochoric_heat_capacity_J_per_K_mol_atoms": {"50 K": 3.6, "100 K": 9.1, "200 K": 16.5, "298 K": 20.1, "600 K": 23.5, "1000 K": 24.4}, "isochoric_specific_heat_at_298_K_J_per_g_K": 0.414, "mean_on_site_force_constant_N_per_m": {"Sr": 115, "Ca": 177, "La": 177, "Sb": 587, "O": 176}, "rms_displacement_along_one_axis_at_298_K_Å": {"Sr": 0.084, "Ca": 0.07, "La": 0.076, "Sb": 0.056, "O": 0.09}, "rms_displacement_along_one_axis_at_0_K_Å": {"Sr": 0.041, "Ca": 0.043, "La": 0.034, "Sb": 0.029, "O": 0.059}, "rms_displacement_by_axis_at_298_K_Å": {"Sr": {"a": 0.083, "b": 0.083, "c": 0.085}, "Ca": {"a": 0.071, "b": 0.07, "c": 0.072}, "La": {"a": 0.076, "b": 0.075, "c": 0.075}, "Sb": {"a": 0.056, "b": 0.056, "c": 0.055}, "O": {"a": 0.089, "b": 0.089, "c": 0.09}}}, "structure": {"cell": {"a": 5.767, "b": 5.931, "c": 10.051, "beta": 124.88}, "sites": [["Sr", "2a", 0, 0.2077, 0], ["Ca", "2a", 0.2615, 0.2449, 0.7501], ["La", "2a", 0.5228, 0.3019, 0.4978], ["Sb", "2a", 0.7616, 0.2488, 0.2505], ["O", "2a", 0.0984, 0.2163, 0.4804], ["O", "2a", 0.4425, 0.291, 0.0194], ["O", "2a", 0.5315, 0.0674, 0.3018], ["O", "2a", 0.6254, 0.481, 0.8066], ["O", "2a", 0.878, 0.0326, 0.6934], ["O", "2a", 0.9918, 0.4433, 0.2071]], "relaxed_in": "r²SCAN", "starting_structure": "a calculated one from the Alexandria database"}, "ground_state": {"method": "r²SCAN", "program": "dft", "energy_above_hull_meV_per_atom": 0, "magnetic_order": "none"}, "notes_on_the_results": {"notes": ["The zone's boundary is listed only where a wave doubles the cell. The softest mode there has 33% of its kinetic energy on La, 21% on Sb, 20% on O and 19% on Sr, and moves the atoms mostly along a."]}, "run_times": {"this_property": ["r²SCAN single point, 61 runs (20 atoms, 32 k-points): 14 to 30 s each on 4 vCPUs (AMD EPYC), summing to 24 min.", "r²SCAN single point, 210 runs (40 atoms, 16 k-points): 10 to 23 s each on 16 vCPUs, summing to 56 min.", "r²SCAN DFPT permittivity and Born charges with their ground state (20 atoms, 36 k-points, further k-points of its own for the field's response): 18 s on 16 vCPUs (AMD EPYC).", "phonopy, phonon spectrum and thermal properties from given force constants (20 atoms): 6 s on 4 vCPUs (AMD EPYC).", "phonopy, phonon density of states from given force constants (20 atoms): 3 s on 4 vCPUs (AMD EPYC).", "phonopy, phonon dispersion from given force constants (20 atoms): 2 s on 4 vCPUs (AMD EPYC).", "Together these used 17 vCPU-hours."]}}